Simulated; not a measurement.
{"layers_of": "N", "formula": "N", "series": "Only the coverage changes.", "face": "Ni₂Al₃(10-11)", "about": "Part of a network of reactions for the thermal atomic layer deposition of Ni2Al3 on itself. The slab was cut from the crystal at rev-vdW-DF2's lattice (a = 4.023, c = 4.895 Å), and is 8.5 Å thick, with its lowest 56% of atoms held and Al outermost. In rev-vdW-DF2 it had the lowest surface energy of 27 endings of 9 low-index faces that aren't polar, each in its smallest cell, at chemical potentials midway between those of the film's equilibria with its two neighbouring solids. In rev-vdW-DF2's tests of this slab with Cl, CO and an adatom, a finer k-mesh than the energies' moved an energy of adsorption by up to 0.01 eV (0.9%), a wider cell (where the site was the same) by 0.01 eV (0.9%), and more held layers by 0.04 eV (2.9%), where the percentages are of those energies' mean size.", "method": "Plane-wave PAW DFT in our DFT code. rev-vdW-DF2 made the structures and vibrations, from starts that learned potentials proposed, and r²SCAN+rVV10, optB88-vdW and RPBE are single points on those structures. optB88-vdW is close kin to rev-vdW-DF2, so their agreement shows little. RPBE has no dispersion, so it binds large fragments too weakly, to the slab and to each other. A star marks what is adsorbed. Energies are electronic, with no zero-point energy unless they say so. PET-MAD ran with D3 dispersion. The slab is Al60Ni30, with its lowest 50 atoms held, in a cell of 1.21 nm² by 22.5 Å, with a dipole correction. Its k-mesh is 2×2 shifted for structures and 3×3 for energies, which are extrapolated from a Gaussian smearing of 0.2 eV. Each energy had a search for lower electronic states. rev-vdW-DF2's also tested for a magnet, and the other methods have spin only where it found one. Each layer is the lowest that was found with every copy whole and touching the slab, and with no atom of the slab over about 1.8 Å from its site. It has to repeat with the cell, so an order that doesn't fit is missed. Copies may not come within bonding distance, of about 1.25 single bonds, except by metal, Si or B atoms, or as bare P. Nothing here tests a layer against breaking up, or against a compound of the film.", "known_errors": ["Against 9 binding energies of H, O and small molecules on Ru, Rh and Ir, derived from measurements, the mean absolute error was 0.33 eV (29% of the mean size) in rev-vdW-DF2, 0.49 (43%) in r²SCAN+rVV10, 0.33 (29%) in optB88-vdW and 0.29 (25%) in RPBE. In rev-vdW-DF2, all of them were too strong. RPBE's error is mostly that of NH₃ and two alkanes, which it binds too weakly or not at all. In rev-vdW-DF2, 7 differences between them of over 0.2 eV (0.61 on average) were 25% off, and 100% had the right sign. So rev-vdW-DF2 missed our pass mark (0.2 eV and 25%, with differences under 50% off and 85% right in sign). Trends between faces are barely tested. No measured case had a halogen, a precursor or a large ligand, or was on Mo or a compound.", "Against the 7 densest layers seen in vacuum on Ru and Rh, the mean absolute error was 0.10 of a layer (17% of the mean size) in rev-vdW-DF2, 0.14 (23%) in r²SCAN+rVV10, 0.10 (17%) in optB88-vdW and 0.08 (14%) in RPBE. Ours end where one more molecule binds by under 30 kT, partly at assumed temperatures, and Cl's and Br's were 56% and 31% too dense in rev-vdW-DF2, though slow sticking may limit the measured ones. Against 2 measured falls of binding with coverage on Ru, the mean absolute error was 0.18 eV (41% of the mean size) in rev-vdW-DF2, 0.15 (34%) in r²SCAN+rVV10, 0.18 (40%) in optB88-vdW and 0.07 (16%) in RPBE. So rev-vdW-DF2 met our pass mark (20% in the layers, and 0.2 eV and 50% in the falls). No measured case was of a large ligand, or on Mo or a compound.", "For 42 random fragments and faces, a search twice as long from another seed differed by 0.010 eV a copy on average over 216 counts (4% of their mean change with coverage), and 0.24 at worst, where no atom of the slab had moved by over 0.8 Å. Where one had, it was 0.037 eV a copy on average over 69 counts (11% of their mean change with coverage), and 0.23 at worst.", "In 54 random cases with no spin in the narrower cells, VASP's r²SCAN+rVV10 gave the changes in a copy's mean energy with coverage within 0.011 eV of this program's on average (2.4% of their mean size), and 0.05 eV at worst."], "search": "At each count the learned potential PET-MAD began 64 to 80 relaxations, of ordered and random arrangements and of changes to the lowest. Another learned potential also ranked the lowest, with short anneals. DFT relaxed up to 4 of each count, and a lower one may exist.", "reaction": "½ N2(g) → N*", "how_to_read": "A further copy's energy is the mean for those added since the row before. Structures have z from the clean slab's highest atom. Only the last listed copy vibrates, with everything else still, and it needn't be a typical one.", "clean_face_in_rev-vdW-DF2": {"sides_Å": [[11.72, 0.0], [-5.55, 10.32]], "repeats_of_its_smallest_cell": 5, "work_function_eV": 3.87, "highest_atoms_Å": "Ni -1.27 9.65 -1.27; Ni 0.83 1.39 -1.27; Ni 2.19 7.58 -1.27; Ni 5.64 5.52 -1.28; Ni 9.09 3.45 -1.27; Ni 6.43 2.92 -1.21; Ni 2.98 4.98 -1.21; Ni 9.88 0.86 -1.21; Ni -3.93 9.11 -1.21; Ni -0.48 7.05 -1.21; Al 5.34 1.11 0.00; Al 1.90 3.17 0.00; Al 3.25 9.36 0.00; Al 6.70 7.30 0.00; Al -1.56 5.23 0.00; Al 7.98 1.59 -0.06; Al 4.53 3.67 -0.06; Al 5.88 9.85 -0.06; Al -2.38 7.78 -0.06; Al 1.07 5.72 -0.06; Al 0.63 8.89 -0.01; Al 2.72 0.63 0.00; Al 4.08 6.82 0.00; Al 7.53 4.76 -0.01; Al -0.73 2.70 -0.01"}, "layers": [{"copies": 1, "per_nm²": 0.8, "each_further_copy_eV": {"rev-vdW-DF2": -2.11, "r²SCAN+rVV10": -2.39, "optB88-vdW": -2.19, "RPBE": -1.66, "range": "0.73 eV, 35% of their mean size (0.28 eV without RPBE)", "signs": "agree"}, "in_rev-vdW-DF2": {"copies_by_their_bonds": {"N to 4 Al": 1}, "bonds_to_the_slab_Å": {"N–Al": "1.92 to 1.99"}, "mean_bader_charge_e": -2.45, "work_function_eV": 3.85, "largest_move_of_a_slab_atom_Å": 0.13, "the_last_copy's_wavenumbers_cm-1": "378 459 553", "structure_Å": "N -6.74 8.34 0.59"}}, {"copies": 3, "per_nm²": 2.5, "each_further_copy_eV": {"rev-vdW-DF2": -2.02, "r²SCAN+rVV10": -2.29, "optB88-vdW": -2.1, "RPBE": -1.57, "range": "0.72 eV, 36% of their mean size (0.27 eV without RPBE)", "signs": "agree"}, "mean_of_all_copies_eV": {"rev-vdW-DF2": -2.05, "r²SCAN+rVV10": -2.32, "optB88-vdW": -2.13, "RPBE": -1.6}, "in_rev-vdW-DF2": {"copies_by_their_bonds": {"N to 4 Al": 3}, "bonds_to_the_slab_Å": {"N–Al": "1.90 to 2.06"}, "to_the_nearest_other_copy_Å": "3.92 to 6.32", "mean_bader_charge_e": -2.44, "work_function_eV": 3.88, "largest_move_of_a_slab_atom_Å": 0.15, "the_last_copy's_wavenumbers_cm-1": "374 389 580", "structure_Å": "N 4.98 8.33 0.59; N 3.58 2.17 0.61; N 0.22 4.18 0.61"}}, {"copies": 5, "per_nm²": 4.1, "each_further_copy_eV": {"rev-vdW-DF2": -1.83, "r²SCAN+rVV10": -2.06, "optB88-vdW": -1.9, "RPBE": -1.4, "range": "0.66 eV, 37% of their mean size (0.23 eV without RPBE)", "signs": "agree"}, "mean_of_all_copies_eV": {"rev-vdW-DF2": -1.96, "r²SCAN+rVV10": -2.22, "optB88-vdW": -2.04, "RPBE": -1.52}, "in_rev-vdW-DF2": {"copies_by_their_bonds": {"N to 4 Al": 5}, "bonds_to_the_slab_Å": {"N–Al": "1.88 to 2.10"}, "to_the_nearest_other_copy_Å": "4.02", "mean_bader_charge_e": -2.42, "work_function_eV": 4.02, "largest_move_of_a_slab_atom_Å": 0.09, "the_last_copy's_wavenumbers_cm-1": "269 387 612", "structure_Å": "N 4.98 8.33 0.62; N 3.62 2.14 0.62; N 0.17 4.20 0.62; N -3.28 6.27 0.62; N 7.08 0.08 0.62"}}, {"copies": 8, "per_nm²": 6.6, "each_further_copy_eV": {"rev-vdW-DF2": -1.08, "r²SCAN+rVV10": -1.13, "optB88-vdW": -1.19, "RPBE": -0.57, "range": "0.62 eV, 62% of their mean size (0.11 eV without RPBE)", "signs": "agree"}, "mean_of_all_copies_eV": {"rev-vdW-DF2": -1.63, "r²SCAN+rVV10": -1.81, "optB88-vdW": -1.72, "RPBE": -1.16}, "in_rev-vdW-DF2": {"copies_by_their_bonds": {"N to 4 Al": 4, "N to 4 Al and 1 Ni": 3, "N to 3 Al": 1}, "bonds_to_the_slab_Å": {"N–Al": "1.85 to 2.08", "N–Ni": "2.04"}, "to_the_nearest_other_copy_Å": "2.79 to 3.08", "mean_bader_charge_e": -2.34, "work_function_eV": 4.2, "largest_move_of_a_slab_atom_Å": 0.5, "the_last_copy_is_bonded": "N to 4 Al", "the_last_copy's_wavenumbers_cm-1": "343 390 577", "structure_Å": "N 2.27 7.75 0.51; N -0.46 7.04 0.58; N 5.33 8.06 0.70; N -3.18 6.30 0.61; N -1.31 9.71 0.52; N 6.93 0.14 0.60; N 3.55 2.19 0.58; N 0.25 4.30 0.61"}}, {"copies": 10, "per_nm²": 8.3, "each_further_copy_eV": {"rev-vdW-DF2": -0.99, "r²SCAN+rVV10": -1.01, "optB88-vdW": -1.11, "RPBE": -0.53, "range": "0.58 eV, 64% of their mean size (0.12 eV without RPBE)", "signs": "agree"}, "mean_of_all_copies_eV": {"rev-vdW-DF2": -1.5, "r²SCAN+rVV10": -1.65, "optB88-vdW": -1.6, "RPBE": -1.03}, "in_rev-vdW-DF2": {"copies_by_their_bonds": {"N to 4 Al and 1 Ni": 5, "N to 4 Al": 4, "N to 3 Al": 1}, "bonds_to_the_slab_Å": {"N–Al": "1.84 to 2.22", "N–Ni": "2.02 to 2.06"}, "to_the_nearest_other_copy_Å": "2.79 to 3.13", "mean_bader_charge_e": -2.31, "work_function_eV": 4.21, "largest_move_of_a_slab_atom_Å": 0.64, "the_last_copy_is_bonded": "N to 4 Al and 1 Ni", "the_last_copy's_wavenumbers_cm-1": "375 447 577", "structure_Å": "N 2.26 7.88 0.49; N -0.47 7.04 0.63; N 5.38 8.03 0.69; N -3.21 6.30 0.71; N -1.26 9.77 0.55; N 6.96 0.28 0.68; N 3.60 2.24 0.61; N 0.26 4.31 0.65; N 6.38 3.05 0.63; N 9.21 3.58 0.52"}}, {"copies": 13, "per_nm²": 10.8, "mean_of_all_copies_eV": {"rev-vdW-DF2": -1.46, "r²SCAN+rVV10": -1.58, "optB88-vdW": -1.58, "RPBE": -0.96}, "in_rev-vdW-DF2": {"copies_by_their_bonds": {"N to 3 Al and 1 Ni": 6, "N to 3 Al": 3, "N to 4 Al": 2, "N to 4 Al and 1 Ni": 1, "N to 3 Al and 2 Ni": 1}, "bonds_to_the_slab_Å": {"N–Al": "1.80 to 2.23", "N–Ni": "2.03 to 2.20"}, "to_the_nearest_other_copy_Å": "2.86 to 3.17", "mean_bader_charge_e": -2.26, "work_function_eV": 4.28, "largest_move_of_a_slab_atom_Å": 1.39, "the_last_copy_is_bonded": "N to 4 Al", "the_last_copy's_wavenumbers_cm-1": "379 556 664", "structure_Å": "N 9.20 3.68 0.64; N -0.10 6.33 0.72; N 6.28 3.74 0.77; N -1.18 9.15 0.75; N 5.33 8.11 0.86; N 1.32 0.39 0.33; N 0.56 3.40 0.88; N 10.00 0.77 0.69; N 2.29 8.32 0.51; N 3.20 5.29 0.78; N 3.73 2.00 0.68; N 7.00 0.88 0.91; N -3.29 6.44 0.60"}}, {"copies": 15, "per_nm²": 12.4, "mean_of_all_copies_eV": {"rev-vdW-DF2": -1.39, "r²SCAN+rVV10": -1.52, "optB88-vdW": -1.49, "RPBE": -0.91}, "in_rev-vdW-DF2": {"copies_by_their_bonds": {"N to 4 Al and 1 Ni": 10, "N to 4 Al": 5}, "bonds_to_the_slab_Å": {"N–Al": "1.96 to 2.06", "N–Ni": "1.97 to 2.00"}, "to_the_nearest_other_copy_Å": "2.83 to 2.84", "mean_bader_charge_e": -2.25, "work_function_eV": 4.1, "largest_move_of_a_slab_atom_Å": 0.63, "the_last_copy_is_bonded": "N to 4 Al and 1 Ni", "the_last_copy's_wavenumbers_cm-1": "440 493 517", "structure_Å": "N 9.90 0.89 0.65; N -3.91 9.14 0.65; N 3.00 5.02 0.65; N 0.93 1.56 0.50; N 7.14 0.18 0.64; N -3.23 6.37 0.64; N -1.17 9.81 0.50; N 9.19 3.62 0.50; N 6.45 2.95 0.65; N -0.46 7.08 0.65; N 3.68 2.24 0.64; N 0.23 4.30 0.64; N 5.04 8.43 0.64; N 2.29 7.75 0.50; N 5.74 5.69 0.50"}}], "denser_layers": "With 16 copies PET-MAD's relaxations left no such layer: two copies came within bonding distance (32 starts). DFT didn't try that count. So the last row is where the search ended, and a real layer may saturate before or after it.", "unevenness": "In rev-vdW-DF2 these counts lie above patches of a thinner and a denser layer: 8 (0.18 eV a cell), 10 (0.48 eV a cell). Either the copies gather into islands, or the denser layer rebuilds the face, or the cell or the search missed a lower arrangement.", "whether_the_methods_agree_on_further_copies": {"margin_eV": 0.05, "on_each_member's_sign": {"agree": 5, "disagree": 0}, "on_each_pair's_order": {"agree": 9, "disagree": 0, "too_close_to_tell": 1}}, "doubts": ["Some of these results are doubtful; see the notes after them."], "notes_on_the_results": {"doubts": ["With 13 in the cell, atoms of the slab move by up to 1.4 Å, which the listed structures don't show. So those energies include a lifting of atoms or a rebuilding of the face, which wasn't searched for itself. They can lie several eV a cell above the lowest, so no further copy's energy is listed between such a row and the next."]}, "run_times": ["a search for a fragment's layers with the learned potential PET-MAD (110 atoms): 2,306 s on 16 vCPUs (AMD EPYC).", "anneals by molecular dynamics, and relaxations with a learned potential, and not DFT, 7 runs (91 to 105 atoms): 80 to 142 s each on one shared H100.", "relaxations with a learned potential, and not DFT, 7 runs (91 to 105 atoms): 1 s each on one shared H100.", "rev-vdW-DF2 relaxation of a slab in our DFT code, 22 runs (90 to 105 atoms): 31 to 156 s each on 16 vCPUs (AMD EPYC, Intel Xeon).", "rev-vdW-DF2 single point on a slab in our DFT code, with a search for lower electronic states, 9 runs (90 to 105 atoms): 27 to 1,110 s each on 16 vCPUs (AMD EPYC, Intel Xeon).", "r²SCAN+rVV10 single point on a slab in our DFT code, with a search for lower electronic states, 8 runs (90 to 105 atoms): 115 to 731 s each on 16 vCPUs (AMD EPYC, Intel Xeon).", "optB88-vdW single point on a slab in our DFT code, with a search for lower electronic states, 8 runs (90 to 105 atoms): 32 to 90 s each on 16 vCPUs (AMD EPYC, Intel Xeon).", "RPBE single point on a slab in our DFT code, with a search for lower electronic states, 8 runs (90 to 105 atoms): 33 to 87 s each on 16 vCPUs (AMD EPYC, Intel Xeon).", "rev-vdW-DF2 force constants of an adsorbate by finite differences in our DFT code, 7 runs (91 to 105 atoms): 83 to 321 s each on 16 vCPUs (AMD EPYC, Intel Xeon)."]}